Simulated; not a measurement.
{"formula": "ZnAl2Se3S", "space_group": "P1", "property": "large polarons", "method": {"name": "r²SCAN, by Fröhlich's model and Feynman's solution of it, from the band masses, the Born charges and the vibrations at Γ", "program": "dft", "known_error": "In our tests on six simple semiconductors and halides, the electrons' coupling lay within 20% of the value that follows from measurements in five (listed by Devreese, arXiv:cond-mat/0004497) and was half of it in CuCl (whose measured phonon we took from memory), and holes, edges of d or f bands and compounds of Pb, Bi or Po weren't tested."}, "notes": ["Spin–orbit coupling is left out. Where an edge is made of the levels of Se, other than s levels, it can change that carrier's mass severalfold, and the other values change with the mass.", "Masses are in electron masses, at the polar phonons' energy from each band edge, and α is the Fröhlich coupling. The model leaves out short-range forces, which can trap a carrier whatever its α.", "Here k is in the reciprocal vectors of the cell that is given.", "The remaining notes are on the crystal's structure and ground state.", "The gap in r²SCAN is typically 20 to 30% too narrow, by our tests."], "structure": {"cell": {"a": 5.504, "b": 5.517, "c": 6.625, "alpha": 114.62, "beta": 113.78, "gamma": 90.62}, "sites": [["Zn", "1a", 0, 0, 0], ["Al", "1a", 0.5109, 0.5101, 0.9999], ["Al", "1a", 0.7537, 0.2659, 0.5098], ["Se", "1a", 0.1349, 0.1237, 0.7368], ["Se", "1a", 0.3843, 0.8765, 0.2668], ["Se", "1a", 0.8911, 0.4033, 0.2669], ["S", "1a", 0.63, 0.6201, 0.7523]], "relaxed_in": "r²SCAN", "starting_structure": "a calculated one from the Open Quantum Materials Database"}, "values": {"electron_frohlich_coupling": 0.588, "electron_polaron_binding_meV": 23, "electron_polaron_mass_m_e": 0.27, "hole_frohlich_coupling": null, "hole_polaron_binding_meV": null, "hole_polaron_mass_m_e": null, "mean_longitudinal_polar_phonon_meV": 39}, "ground_state": {"method": "r²SCAN", "program": "dft", "energy_above_hull_meV_per_atom": 6, "magnetic_order": "none"}, "notes_on_the_results": {"notes": ["ε∞ is 5.41 and ε₀ is 8.12, and 1/ε∞ − 1/ε₀, as a mean over directions, is 0.0616. The longitudinal polar modes that screen most lie between 18 and 56 meV. One mean stands for them only roughly.", "Electrons, at Γ: the conductivity mass is 0.24, and α uses ⟨√m⟩² = 0.25. Summed over the polar modes, α is 0.59, and with a mean phonon of 39 meV the length √(ħ/2mω) is 19.7 Å. The polaron is bound by 23.3 meV, and its mass is 0.27.", "Holes, at the zone-boundary point k = (0.5, −0.5, 0): the conductivity mass is 1.1, and α uses ⟨√m⟩² = 1.5. Summed over the polar modes, α is 1.44, and with a mean phonon of 39 meV the length √(ħ/2mω) is 8.1 Å. The polaron is bound by 57.2 meV, and its mass is 1.6. With the band's anisotropy, the coupling is taken to add to the polaron's mass as α = 2.02 would in a round band. By direction and band, the masses run from about 0.49 to 9.6 or more, so one mass stands for them only roughly. None of these numbers for the holes counts as a value, since in r²SCAN another valley at Γ, or a flat stretch of the band, lies within 0.05 eV of their edge, and the model leaves that out."]}, "run_times": {"this_property": ["r²SCAN DFPT Γ-point phonons, permittivity and Born charges with their ground state (7 atoms, 4×4×4 k-mesh, further k-points of its own for the field's response): 45 s on 16 vCPUs (AMD EPYC).", "r²SCAN single point with band energies, 2 runs (7 atoms, 4×4×4 k-mesh, bands at 189 k-points): 8 to 11 s each on 16 vCPUs (AMD EPYC).", "r²SCAN single point with band energies, 3 runs (7 atoms, 4×4×4 k-mesh): from 8 s (bands at 15 k-points) to 12 s (bands at 22 k-points) on 4 vCPUs (AMD EPYC), summing to 32 s.", "Together these used 19 vCPU-minutes."]}}